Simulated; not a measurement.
{"formula": "TiSn2O6", "space_group": "P4_2/mnm", "property": "elastic stiffness", "method": {"name": "r²SCAN, from the stresses under strains of about 1% with the atoms relaxed, at 0 K", "program": "dft", "known_error": "In our tests of r²SCAN on semiconductors and insulators without moments, the bulk modulus was typically 6% from the measured one (167 crystals), and the shear modulus 4%, mostly too high (57)."}, "notes": ["The constants are the independent ones, in Voigt's notation, with x along a and y in the plane of a and b.", "The first three moduli are a polycrystal's, as Hill's means of Reuss's and Voigt's bounds, and they give the sound speeds and the Debye temperature. The hydrostatic bulk modulus is a single crystal's, in the limit of zero pressure. The minimum conductivity is Cahill's estimate of what vibrations alone would carry in the same solid fully disordered, at high temperature, and isn't the crystal's.", "An elastically stable crystal can still have unstable vibrations.", "The values leave out spin–orbit coupling.", "The remaining notes are on the crystal's structure and ground state.", "The gap in r²SCAN is typically 20 to 30% too narrow, by our tests."], "structure": {"cell": {"a": 4.704, "c": 9.383}, "sites": [["Ti", "2a", 0, 0, 0], ["Sn", "4e", 0, 0, 0.3338], ["O", "4f", 0.2971, 0.2971, 0], ["O", "8j", 0.3089, 0.3089, 0.3395]], "relaxed_in": "r²SCAN", "starting_structure": "a calculated one from the Open Quantum Materials Database"}, "values": {"bulk_modulus_GPa": 217, "shear_modulus_GPa": 104, "young_modulus_GPa": 270, "poisson_ratio": 0.29, "elastically_stable": true, "elastic_constants_GPa": {"C11": 271, "C12": 183, "C13": 158, "C33": 444, "C44": 107, "C66": 214}, "density_g_per_cm3": 6.1, "hydrostatic_bulk_modulus_GPa": 213, "bulk_modulus_bounds_GPa": [213, 220], "shear_modulus_bounds_GPa": [90.9, 118], "universal_anisotropy_index": 1.5, "bulk_over_shear_modulus": 2.08, "young_moduli_along_x_y_z_GPa": [139, 139, 334], "linear_compressibilities_along_x_y_z_per_TPa": [1.89, 1.89, 0.91], "longitudinal_sound_speed_km_per_s": 7.64, "transverse_sound_speed_km_per_s": 4.14, "mean_sound_speed_km_per_s": 4.62, "debye_temperature_K": 608, "minimum_lattice_thermal_conductivity_W_per_m_K": 1.7}, "ground_state": {"method": "r²SCAN", "program": "dft", "energy_above_hull_meV_per_atom": 33, "magnetic_order": "none"}, "run_times": {"this_property": ["r²SCAN relaxation in a fixed cell for the elastic constants, 5 runs (18 atoms, 100 k-points): from 9 s (2 steps) to 16 s (5 steps) on 16 vCPUs (AMD EPYC), summing to 63 s."]}}